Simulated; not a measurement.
{"formula": "ScCu2In", "space_group": "Fm-3m", "property": "surface energy and work function", "of": {"face": "(1 1 1)", "terminations": ["Sc, with Cu at 0.92 Å beneath it as cut", "Cu, with In at 0.92 Å beneath it as cut"]}, "method": {"name": "r²SCAN on a slab", "program": "dft", "known_error": "In our r²SCAN tests, work functions were 0.2 eV too low on average and up to 0.7 (37 faces of 16 crystals), and five elements' mean surface energies within 21% of measurement; compounds' are untested."}, "notes": ["The surface stress is rough: in our test on one face of a metal, it went from 0.8 to 1.9 N/m with the mesh and the thickness.", "The cut breaks 22.8 Sc–Cu (2.75 Å), 17.1 Cu–Cu (3.18 Å), 17.1 Sc–In (3.18 Å) and 11.4 Cu–In (2.75 Å) bonds per nm², for the two new faces together.", "The slab's two sides differ, so its energy and stress are their means, and any pair of numbers is in the order of the terminations.", "The slab is bare and stoichiometric. A learned potential (PET-OMat) chose its cut and starting positions, from which r²SCAN relaxed it, with its middle held. A reconstruction may have been missed, and no other thickness was tried."], "caution": "Some of these results are doubtful; see the notes after them.", "values": {"mean_surface_energy_J_per_m2": 1.54, "work_function_eV": [2.86, 4.12], "mean_tensile_surface_stress_averaged_over_directions_N_per_m": 1.9, "outer_atoms_move_out_from_slab_middle_A": [{"Sc": -0.1}, {"Cu": -0.22}]}, "structure": {"cell": {"a": 6.362}, "sites": [["Sc", "4a", 0, 0, 0], ["Cu", "8c", 0.25, 0.25, 0.25], ["In", "4b", 0.5, 0.5, 0.5]], "relaxed_in": "r²SCAN", "starting_structure": "a measured one from the Crystallography Open Database", "slab": {"atoms": 16, "thickness_A": 14.7, "surface_cell": {"a": 4.5, "b": 4.5, "gamma": 120.0}}}, "ground_state": {"method": "r²SCAN", "program": "dft", "energy_above_hull_meV_per_atom": 9, "magnetic_order": "none"}, "notes_on_the_results": {"notes": ["Relaxing moves Cu atoms by up to 1.0 Å, so the values are of a face that has rearranged, and may no longer end as it was cut.", "Another cut of this face gives 1.6 J/m², as the mean of its two sides."]}, "run_times": {"this_property": ["The learned potential PET-OMat, first guess at the structure, which DFT may not use (4 atoms): 15 s on 4 vCPUs (AMD EPYC).", "The learned potential PET-OMat, screening and relaxations of candidate slabs, 3 runs (at most 112 atoms): from 24 s (1 face) to 89 s (8 faces) on 16 vCPUs (AMD EPYC), summing to 2.4 min.", "r²SCAN relaxation in a fixed cell, 5 runs (cell with vacuum): from 18 s (20 atoms, 81 k-points, 4 steps) to 86 s (32 atoms, 45 k-points, 5 steps) on 16 vCPUs (AMD EPYC), summing to 3.6 min.", "r²SCAN single point, 7 runs: from 19 s (16 atoms, 169 k-points, cell with vacuum) to 85 s (32 atoms, 91 k-points, cell with vacuum) on 16 vCPUs (AMD EPYC), summing to 4.8 min.", "r²SCAN single point, 3 runs (4 atoms): from 36 s (3,042 k-points) to 72 s (3,393 k-points) on 4 vCPUs (AMD EPYC), summing to 2.5 min.", "Together these used 3.1 vCPU-hours.", "These runs were for 5 cuts of its faces together."]}}